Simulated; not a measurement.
{"formula": "Ca3MgO4", "space_group": "Cmmm", "property": "point defect", "of": {"defect": "V on Mg's site"}, "method": {"name": "HSE06 supercell at one k-point, with the atoms held where r²SCAN left them after a search in PBEsol, and corrected for its size", "program": "VASP 6.6.1, with our DFT code for the band gap and the permittivities, and pydefect 0.10.1 for the correction", "known_error": "Twelve levels of V to Ni in five semiconductors, none an oxide or halide, lay 0.2 eV too near the valence band on average and up to 0.75."}, "notes": ["Charges from +3 to −3 were calculated, in a supercell of 72 atoms whose images lie 9.9 Å apart. There, at one mean-value k-point, away from Γ, VASP relaxed 34 defect structures with PBEsol, and then, with r²SCAN, the best at each charge that the defect held. A relaxation stops, often at its first step in the second functional, once it is predicted to gain under 4 meV more in the first or 8 meV in the second, and that gain is counted. One that runs out of steps may have up to 50 meV left. The size correction (after Kumagai and Oba) uses a static permittivity of 16.3 to 19.0 by axis.", "VASP then ran HSE06 on four of the defect's structures and on the perfect cell, with the atoms held. Those are the states that were stable in r²SCAN or might become so, with any other spin that lay lowest in PBEsol but that neither of the two could hold, and the hybrid hasn't tested any other charge. The valence-band top is the perfect cell's highest level, moved by r²SCAN's step from its k-point to the true top, and the gap of 5.6 eV is HSE06's by our DFT code.", "Where V has a partly filled d or f shell, its levels are less sure, since its structures and spins come from semilocal functionals, and a hybrid too can misplace such a shell.", "Only the nearest neighbours are listed, so longer bonds may be left out.", "The remaining notes are on the crystal's structure and ground state.", "The gap in r²SCAN is typically 20 to 30% too narrow, by our tests."], "caution": "Some of these results are doubtful; see the notes after them.", "structure": {"cell": {"a": 6.602, "b": 9.329, "c": 3.302}, "sites": [["Ca", "2a", 0, 0, 0], ["Ca", "4f", 0.25, 0.25, 0.5], ["Mg", "2b", 0.5, 0, 0], ["O", "4h", 0.2641, 0, 0.5], ["O", "4i", 0, 0.2577, 0]], "relaxed_in": "r²SCAN", "starting_structure": "a calculated one from the Alexandria database"}, "values": {"host_band_gap_eV": 5.61, "stable_charges": [3, 2, 1, 0], "transition_levels": [{"charges": "+3/+2", "above_valence_band_eV": 0.78, "below_conduction_band_eV": 4.83}, {"charges": "+2/+1", "above_valence_band_eV": 1.86, "below_conduction_band_eV": 3.75}, {"charges": "+1/0", "above_valence_band_eV": 3.07, "below_conduction_band_eV": 2.55}]}, "ground_state": {"method": "r²SCAN", "program": "our DFT code", "energy_above_hull_meV_per_atom": 85, "magnetic_order": "none"}, "notes_on_the_results": {"notes": ["As the Fermi level rises through the gap, the defect's charge goes from +3 to +2, then +1, then 0. (+3/+2) lies 0.78 eV above the valence-band top and 4.83 eV below the conduction-band bottom. (+2/+1) lies 1.86 eV above the valence-band top and 3.75 eV below the conduction-band bottom. (+1/0) lies 3.07 eV above the valence-band top and 2.55 eV below the conduction-band bottom. No negative state was found to be stable in the gap.", "Counting from the valence-band top, the study from r²SCAN's energies, in the same gap, has (+3/+2) at 1.39 eV; (+2/+1) at 2.23 eV; (+1/0) at 3.15 eV.", "At a charge of +3, it has 6 O at 1.93 to 1.97 Å, where Mg had 6 O at 2.27 Å. At a charge of +2, with one unpaired electron and 92% of the atoms' spin on one V, it has 6 O at 1.91 to 2.11 Å, where Mg had 6 O at 2.27 Å. At a charge of +1, with two unpaired electrons and 98% of the atoms' spin on one V, it has 6 O at 2.09 to 2.25 Å, where Mg had 6 O at 2.27 Å. At a charge of 0, with three unpaired electrons and 99% of the atoms' spin on one V, it has 6 O at 2.28 Å, where Mg had 6 O at 2.27 Å.", "HSE06 often makes so wide a gap too narrow, by a few tenths of an eV or, in the widest, by over 2 eV, so levels may lie further from one edge or both than is given, and one just inside the true gap may be missed."]}, "run_times": {"this_property": ["Our DFT code, r²SCAN single point (8 atoms, 96 k-points): 4 s on 4 vCPUs (AMD EPYC).", "Our DFT code, HSE06 single point with band energies (8 atoms, 54 k-points, bands at 1 k-point): 13 s on 16 vCPUs (AMD EPYC).", "Our DFT code, r²SCAN single point with band energies (8 atoms, 225 k-points, bands at 4 k-points): 6 s on 4 vCPUs (AMD EPYC).", "Our DFT code, r²SCAN DFPT Γ-point phonons, permittivity and Born charges with their ground state (8 atoms, 96 k-points, further k-points of its own for the field's response): 14 s on 16 vCPUs (AMD EPYC).", "pydefect, finite-size charge corrections, 39 runs: 2 to 4 s each on 4 vCPUs, summing to 98 s.", "Its runs, timed or not, include those on the perfect crystal, and the semilocal search for the defect's structures."]}}